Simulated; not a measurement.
{"formula": "Gd4Mo4O11", "space_group": "Pbam", "property": "relaxed structure and formation energy", "method": {"name": "r²SCAN+U (U = 2.7 eV on Mo)", "program": "our DFT code", "known_error": "On oxides and halides with a U in our tests, it missed measured formation enthalpies by 0.03 eV per atom and volumes by 1% on average. Its competing phases and elements may have used any of our builds. Put on one zero, their energies agreed within 0.13 meV per atom in nine of ten, but about one magnetic run in fifty ended in another state."}, "notes": ["The hull is built from a list of measured and predicted phases of these elements, in the same method. Most of those were relaxed by a learned potential and then loosely by DFT, which in a few left the potential's cell as it was.", "The energies of the metals with a U, and of O₂, F₂ and Cl₂, each have a shift that is fitted to measured formation enthalpies.", "A label such as Gd1 counts that element's sites, in the structure's order.", "The formation energy is relative to ferromagnetic hcp Gd, Mo's fitted energy and O₂'s fitted energy.", "Our list of phases has no other structure of this formula, so none was compared.", "In r²SCAN+U, our DFT code puts Mo₂O₃, of which our lists have no measured sample, 0.2 eV per Mo below a mixture of Mo and MoO₂, with the metal at its fitted energy. VASP, whose U acts on other orbitals, puts it 0.1 eV above. So the energy of a reaction in which trivalent Mo changes its valence is unsure by a few tenths of an eV per Mo, which can bear on the energy above the hull.", "The gap in r²SCAN+U may be too narrow, but a U on Mo or W can also open a gap in a crystal that is really a metal.", "r²SCAN+U can choose the wrong magnetic order, or give one to a crystal that really has none."], "caution": "Some of these results are doubtful; see the notes after them.", "structure": {"cell": {"a": 10.895, "b": 16.175, "c": 5.854}, "sites": [["Gd", "4g", 0.0821, 0.0975, 0], ["Gd", "4g", 0.179, 0.7755, 0], ["Gd", "4h", 0.1026, 0.2365, 0.5], ["Gd", "4h", 0.1134, 0.9209, 0.5], ["Mo", "4g", 0.0988, 0.4278, 0], ["Mo", "4h", 0.0938, 0.4335, 0.5], ["Mo", "8i", 0.1363, 0.5877, 0.2513], ["O", "4e", 0, 0, 0.2533], ["O", "4g", 0.0463, 0.6578, 0], ["O", "4g", 0.2334, 0.5203, 0], ["O", "4h", 0.0415, 0.6559, 0.5], ["O", "4h", 0.2339, 0.521, 0.5], ["O", "8i", 0.0343, 0.8267, 0.2514], ["O", "8i", 0.1928, 0.3609, 0.259], ["O", "8i", 0.2292, 0.174, 0.2383]], "relaxed_in": "r²SCAN+U (U = 2.7 eV on Mo)", "before_relaxation": {"source": "a measured one from the Crystallography Open Database", "space_group": "Pbam", "cell": {"a": 10.794, "b": 15.988, "c": 5.694}, "sites": [["Gd", "4g", 0.0808, 0.0986, 0], ["Gd", "4g", 0.1857, 0.7766, 0], ["Gd", "4h", 0.0984, 0.2384, 0.5], ["Gd", "4h", 0.1202, 0.923, 0.5], ["Mo", "4g", 0.0907, 0.4327, 0], ["Mo", "4h", 0.0822, 0.4408, 0.5], ["Mo", "8i", 0.1319, 0.5841, 0.2274], ["O", "4e", 0, 0, 0.253], ["O", "4g", 0.0392, 0.6624, 0], ["O", "4g", 0.2398, 0.514, 0], ["O", "4h", 0.0485, 0.6506, 0.5], ["O", "4h", 0.2262, 0.5247, 0.5], ["O", "8i", 0.0399, 0.8263, 0.2527], ["O", "8i", 0.1838, 0.3652, 0.2594], ["O", "8i", 0.2287, 0.1731, 0.2365]]}}, "values": {"formation_energy_eV_per_atom": -2.781, "energy_above_hull_meV_per_atom": 112, "band_gap_eV": 1.49, "gap_is_direct": false, "least_direct_gap_eV": 1.78, "density_g_per_cm3": 7.65, "volume_Å3_per_atom": 13.57, "magnetic_order": "antiferromagnetic", "kind_of_order_is_decided_in_this_method": true, "net_moment_μB_per_formula_unit": 0.0, "dimensions_of_bonding": 3, "is_polar": false, "nearest_neighbours_Å": {"Mo–O": 2.03, "Gd–O": 2.28}, "neighbours": {"Gd1 and Gd2": "7 O at 2.30 to 2.48 Å", "Gd3 and Gd4": "7 O (5 at 2.28 to 2.34 and 2 at 2.65 to 2.72 Å)", "Mo1 and Mo2": "4 O at 2.06 to 2.13 Å and 7 Mo at 2.92 to 3.18 Å", "Mo3": "5 O (1 at 2.03, 3 at 2.10 and 1 at 2.11 Å) and 6 Mo at 2.91 to 3.00 Å [MoO₅ square pyramid]", "O1 and O6": "4 Gd at 2.28 to 2.34 Å", "O2, O3, O4 and O5": "3 Mo at 2.06 to 2.11 Å and 1 Gd at 2.32 to 2.39 Å", "O7": "2 Mo at 2.13 Å (87° apart) and 3 Gd (1 at 2.48, 1 at 2.65 and 1 at 2.72 Å)", "O8": "1 Mo at 2.03 Å and 3 Gd (1 at 2.30, 1 at 2.37 and 1 at 2.46 Å)"}, "shortest_distances_of_other_pairs_Å": {"Gd–Mo": 3.19, "Gd–Gd": 3.47}, "lowest_mixture_of_other_formulas": [{"formula": "GdMoO3", "space_group": "Pnma", "share_of_atoms": 0.877, "formation_energy_eV_per_atom": -2.917, "structure_is_by_analogy": true}, {"formula": "Gd2O3", "space_group": "Ia-3", "share_of_atoms": 0.088, "formation_energy_eV_per_atom": -3.81, "structure_is_from": "the Materials Project"}, {"formula": "Mo", "share_of_atoms": 0.035}], "energy_above_that_mixture_meV_per_atom": 112}, "measured": ["Measured at an unlisted temperature: a = 10.794 Å, b = 15.988 Å and c = 5.694 Å (Gall et al., Inorganic Chemistry, 2002; COD 4318003). The relaxed volume is 5.0% larger. In the measured cell, the relaxed fractional coordinates put every atom within 0.18 Å of its measured place.", "Measured: volume 12.93 Å³/atom (293 K, diffraction)."], "notes_on_the_results": {"notes": ["DFT reaches this structure both by itself and after a learned potential has taken the relaxation's first steps. No distortion of lower symmetry was looked for, except any that an order of spins or orbitals brings, so the crystal may be unstable against one.", "Through its 7 O, each Gd shares a face with 0 to 1 Mo, edges with 6 to 7 Gd and 0 to 3 Mo, and corners with 2 Gd and 1 to 6 Mo. Through its 4 O, Mo1 shares an edge with 1 Gd, and corners with 6 Gd and 6 Mo (Mo–O–Mo 87 to 91°). Through its 4 O, Mo2 shares faces with 2 Gd, and corners with 2 Gd and 6 Mo (Mo–O–Mo 87 to 89°). Through its 5 O, Mo3 shares edges with 2 Gd and 2 Mo, and corners with 3 Gd and 4 Mo (Mo–O–Mo 89 to 91°).", "The relaxed crystal is itself among the listed phases, one from the Materials Project, and the Materials Project or the COD lists a sample in its space group.", "The lowest calculated mixture of competing phases rests on the fitted energy of Mo, with which that metal's compounds are usually off by 0.1 eV for each of its atoms, and seldom by over 0.3. Alloys and other metal-rich compounds of Mo are left out in r²SCAN+U, and one of them might lower the mixture.", "In its magnetic order, a distortion shifts atoms by up to 0.04 Å, which is averaged out in the structure that is given. Before that averaging, half of Mo3 has 5 O at 2.03 to 2.13 Å and half has 5 O at 2.02 to 2.12 Å; Gd4 has 7 O (5 at 2.27 to 2.32 and 2 at 2.70 to 2.74 Å).", "Occupations of the d shells' natural orbitals, out of 1 for each spin, with U = 2.7 eV on Mo: Mo1, majority 0.92, 0.90, 0.88, 0.46, 0.38 and minority 0.30 × 2, 0.20, 0.14, 0.13; Mo2, majority 0.90, 0.87 × 2, 0.46, 0.39 and minority 0.32, 0.31, 0.25, 0.16 × 2; Mo3, majority 0.94, 0.93, 0.76, 0.41, 0.32 and minority 0.33, 0.28, 0.23, 0.17, 0.15.", "The electrons with a U may settle in several states, and this is the lowest that a search found in this cell.", "The band gap is indirect, from the zone-boundary point k = (0.5, 0, 0) to the zone-boundary point k = (0.5, 0, 0.5). The least direct gap lies at a point near k = (0.33, 0, 0.2). Here k is in the reciprocal axes of the conventional cell.", "A U works against bonds between atoms of Mo or W, and favours moments in their place. In our tests the U stretched the Mo–Mo pairs of four halides 0.6 to 0.7 Å beyond their measured lengths, which r²SCAN alone missed by 0.2 to 0.3. It stretched two other crystals' by 0.2, and left several as they were. In this crystal, atoms of Mo or W have moments, and their polyhedra share edges or faces. Not all such neighbours really bond. But if these do, their moments, their couplings and the gap may be false, and a form with shorter bonds may be more stable. An oxide may also seem much more stable than it is: of 36 with such moments, the U lowered the energy above the hull in 28, and by over 100 meV per atom in 11."]}, "run_times": {"relaxation_and_ground_state": ["The learned potential PET-OMat, first guess at the structure, which DFT may not use (76 atoms): 12 s on 4 vCPUs (AMD EPYC).", "Our DFT code, r²SCAN+U single point, 27 runs (76 atoms, spin-polarised): from 3.3 min (12 k-points) to 33 min (30 k-points, light settings) on 16 vCPUs (AMD EPYC), summing to 4.7 h.", "Our DFT code, r²SCAN+U single point, 14 runs (spin-polarised): from 12 min (152 atoms, 8 k-points, light settings) to 6.5 h (76 atoms, 12 k-points, light settings) on 32 vCPUs, summing to 21 h.", "Our DFT code, r²SCAN+U search for the lowest filling of the orbitals (76 atoms, 4 k-points, spin-polarised, light settings): 33 min on 4 vCPUs (Intel Xeon Platinum 8259CL).", "Our DFT code, r²SCAN+U search for the lowest filling of the orbitals, 8 runs (76 atoms, 4 k-points, spin-polarised, light settings): 2.2 to 57 min each on 16 vCPUs (AMD EPYC), summing to 2.3 h.", "Our DFT code, r²SCAN+U single point, 6 runs (76 atoms, spin-polarised): from 2.0 min to 15 min (both of those: 12 k-points) on 4 vCPUs, summing to 43 min.", "Our DFT code, r²SCAN+U single point, 4 runs (76 atoms, spin-polarised): from 6 s to 7 s (both of those: 48 k-points) on one H100 GPU, summing to 27 s.", "Our DFT code, r²SCAN+U single point, 276 runs (spin-polarised): from 39 s (76 atoms, 24 k-points, light settings) to 37 min (152 atoms, 18 k-points, light settings) on 16 vCPUs, summing to 14 h.", "Our DFT code, r²SCAN+U single point, 2 runs (152 atoms, 18 k-points, spin-polarised, light settings): 8.2 to 9.3 min each on 32 vCPUs (AMD EPYC).", "Our DFT code, r²SCAN+U relaxation, 26 runs (spin-polarised): from 2.1 min (76 atoms, 12 k-points, 6 steps) to 22 min (152 atoms, 12 k-points, 10 steps) on 16 vCPUs, summing to 3.2 h.", "Our DFT code, r²SCAN+U relaxation, 2 runs (76 atoms, 24 k-points, spin-polarised): 14 s (9 steps) and 18 s (8 steps) on one H100 GPU.", "Our DFT code, r²SCAN+U relaxation, 6 runs (152 atoms, 18 k-points, spin-polarised): from 12 min (10 steps) to 37 min (17 steps) on 32 vCPUs, summing to 2.1 h.", "Our DFT code, r²SCAN+U single point, with its SCF unconverged, 2 runs (152 atoms, spin-polarised, light settings): 22 min (8 k-points) and 53 min (18 k-points) on 32 vCPUs (AMD EPYC).", "Our DFT code, r²SCAN+U single point, with its SCF unconverged, 2 runs (76 atoms, 12 k-points, spin-polarised, light settings): 22 to 26 min each on 16 vCPUs (AMD EPYC).", "Our DFT code, r²SCAN+U relaxation (152 atoms, 12 k-points, spin-polarised, 10 steps): 1.8 h on 32 vCPUs (AMD EPYC).", "Our DFT code, r²SCAN+U single point, 10 runs (76 atoms, spin-polarised): from 36 s to 12 min (both of those: 12 k-points) on 16 vCPUs (AMD EPYC), summing to 27 min.", "Our DFT code, r²SCAN+U relaxation, 4 runs (76 atoms, spin-polarised): from 3.5 min (40 k-points, 7 steps) to 17 min (40 k-points, 10 steps) on 16 vCPUs (AMD EPYC), summing to 39 min.", "Our DFT code, r²SCAN+U single point with band energies, 2 runs (76 atoms, 40 k-points, spin-polarised): 11 min (bands at 62 k-points) and 11 min (bands at 74 k-points) on 16 vCPUs (AMD EPYC).", "Together these used 1254 vCPU-hours and 59 s of an H100."]}}